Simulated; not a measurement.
{"formula": "BaGa2TeO6", "space_group": "C2/c", "property": "orbital make-up of the electronic states", "method": {"name": "r²SCAN, with Löwdin's projections of the states", "program": "our DFT code", "known_error": "In our tests on 61 crystals, our DFT code and VASP agreed within 0.05 eV on a centre and 1 point on a share nine times in ten, but another choice of orbitals often changes a share by 10 to 60% of itself, and typically moves a centre by 0.1 eV, or by 0.3 for an early metal's d and 0.7 for a metal's p."}, "notes": ["Our DFT code projects the states on free atoms' orbitals, made orthogonal by Löwdin's method, and our own script averages over energy, so counts and shares are approximate.", "A shell's centre is the mean energy of the middle 80% of its filled states, over all its element's atoms, and its marks are the means around their 10% and 90% points. Its count includes its share of the bonds, so a formally empty shell has one too.", "What a shell has below the lowest energy that is counted, as in the 2s bands of N, O and F, is left out, so its count can be short.", "Energies are from the valence-band top, and states are counted down to −12 eV, or −17 for Ba 5p, Ga 4s and Te 5s. A shell may have gaps between its marks, so its centre is a mean and needn't be a level. Weight in a distant band can pull a mark far out, and the centre too.", "The shares of the highest filled and the lowest empty state are means over any states that are degenerate with them. Those within 0.3 eV can differ, since a flatter band nearby can outweigh that state.", "The rest of the states lies in shells that aren't named, such as most elements' outer s, or in no orbital, as between the atoms. Most metals' empty p shells aren't projected on, so their neighbours' counts and shares take in part of that weight.", "The empty d shell of Ba is projected on for the shares, and not for the counts.", "The d shell of Ba is wide enough to take in part of the neighbours' states, so its weight in the filled states can be too high.", "These states are calculated without spin–orbit coupling, which would split Ba 5p and Te 5p.", "The remaining notes are on the crystal's structure and ground state.", "The gap in r²SCAN is typically 20 to 30% too narrow, by our tests."], "structure": {"cell": {"a": 10.801, "b": 10.043, "c": 6.039, "beta": 107.36}, "sites": [["Ba", "4e", 0, 0.1554, 0.25], ["Ga", "8f", 0.2222, 0.0924, 0.816], ["Te", "4e", 0, 0.6346, 0.25], ["O", "8f", 0.1098, 0.3542, 0.0951], ["O", "8f", 0.1155, 0.2403, 0.6821], ["O", "8f", 0.1705, 0.0149, 0.0518]], "relaxed_in": "r²SCAN", "starting_structure": "a calculated one from the Alexandria database"}, "values": {"filled_shells": {"Ba 5p": {"electrons_per_atom": 5.9, "centre_eV": -10.29, "lower_mark_eV": -10.5, "upper_mark_eV": -8.4}, "Ga 4s": {"electrons_per_atom": 0.5, "centre_eV": -6.02, "lower_mark_eV": -8.6, "upper_mark_eV": -3.9}, "Ga 4p": {"electrons_per_atom": 0.8, "centre_eV": -3.73, "lower_mark_eV": -6.6, "upper_mark_eV": -2.0}, "Te 5s": {"electrons_per_atom": 1.4, "centre_eV": -8.24, "lower_mark_eV": -11.0, "upper_mark_eV": -0.3}, "Te 5p": {"electrons_per_atom": 1.8, "centre_eV": -4.58, "lower_mark_eV": -6.4, "upper_mark_eV": -1.1}, "O 2p": {"electrons_per_atom": 5.1, "centre_eV": -2.57, "lower_mark_eV": -5.8, "upper_mark_eV": -1.0}}, "shares_within_0.3_eV_of_the_valence_band_top_percent": {"O 2p": 72, "Te 5s": 11, "Te 5p": 9, "Ga 4p": 2, "Ba 5d": 1, "the rest": 4}, "shares_within_0.3_eV_of_the_conduction_band_bottom_percent": {"Te 5p": 46, "O 2p": 17, "Ga 4s": 11, "Ga 4p": 5, "Ba 5d": 2, "the rest": 19}, "shares_of_the_highest_filled_state_percent": {"O 2p": 74, "Te 5s": 11, "Te 5p": 9, "Ga 4p": 2, "the rest": 5}, "shares_of_the_lowest_empty_state_percent": {"Te 5p": 40, "O 2p": 19, "Ga 4s": 14, "Ga 4p": 4, "Ba 5d": 1, "the rest": 22}}, "ground_state": {"method": "r²SCAN", "program": "our DFT code", "energy_above_hull_meV_per_atom": 74, "magnetic_order": "none"}, "notes_on_the_results": {"notes": ["The highest energy at which Ba 5p holds most of the states is −10.11 eV, with no empty range between that and the next filled states."]}, "run_times": {"this_property": ["Our DFT code, r²SCAN single point with density of states, 2 runs (20 atoms, 80 k-points, 640-point k-mesh for the density of states): 55 to 65 s each on 16 vCPUs (AMD EPYC).", "Of these, the runs added for the analysis of the shells (methods run: r²SCAN) used 15 vCPU-minutes.", "Of these, the runs added for the analysis of the band edges (methods run: r²SCAN) used 17 vCPU-minutes.", "A calculation may also rest on runs that weren't added for it."]}}